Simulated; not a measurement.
{"formula": "Sn2P2S6", "space_group": "Pc", "property": "relaxed structure and ground state", "method": {"name": "AM05", "program": "VASP 6.6.1", "in_general": "The crystal is relaxed with density functional theory in VASP, a plane-wave PAW code, using AM05, a GGA functional, with spin. DFT starts from a learned potential's guess (PET-MAD or PET-OMat) where that lies near the starting structure, and from the starting structure too where the guess goes far. A few collinear magnetic orders are tried wherever a moment survives, and the relaxation keeps the starting symmetry unless such an order lowers it. All this is at 0 K, for perfectly ordered crystals, without zero-point energy, spin–orbit coupling, a Hubbard U or long-range dispersion forces. VASP gives the energies, forces and stresses, and our own optimiser moves the atoms and the cell, with the stress corrected for the finite cutoff."}, "notes": ["Its formula, as written here, counts as 2 formula units."], "structure": {"cell": {"a": 6.548, "b": 7.572, "c": 11.554, "beta": 124.01}, "sites": [["Sn", "2a", 0, 0.1034, 0], ["Sn", "2a", 0.4418, 0.373, 0.5033], ["P", "2a", 0.063, 0.365, 0.6403], ["P", "2a", 0.3208, 0.1497, 0.7733], ["S", "2a", 0.0988, 0.0491, 0.2582], ["S", "2a", 0.2917, 0.4461, 0.1481], ["S", "2a", 0.4732, 0.0727, 0.6677], ["S", "2a", 0.5568, 0.2445, 0.9674], ["S", "2a", 0.833, 0.2492, 0.4516], ["S", "2a", 0.8909, 0.4517, 0.7306]], "relaxed_in": "AM05", "starting_structure": "a measured one from the Crystallography Open Database", "before_relaxation": {"space_group": "Pc", "cell": {"a": 6.513, "b": 7.488, "c": 11.31, "beta": 124}, "sites": [["Sn", "2a", 0, 0.1144, 0], ["Sn", "2a", 0.4363, 0.3755, 0.5009], ["P", "2a", 0.0682, 0.3608, 0.6566], ["P", "2a", 0.322, 0.1447, 0.7904], ["S", "2a", 0.0979, 0.052, 0.278], ["S", "2a", 0.2975, 0.4483, 0.1672], ["S", "2a", 0.4813, 0.0633, 0.6877], ["S", "2a", 0.5606, 0.2437, 0.9879], ["S", "2a", 0.8361, 0.2511, 0.4628], ["S", "2a", 0.8992, 0.4462, 0.7518]]}}, "values": {"volume_Å3_per_atom": 23.74, "density_g_per_cm3": 3.44, "band_gap_eV": 1.93, "least_direct_gap_eV": 2.05, "magnetic_order": "none"}, "measured": ["Measured at an unlisted temperature: a = 6.513 Å, b = 7.488 Å, c = 11.310 Å and β = 124.00° (Zeitschrift für Naturforschung B 29, 312, 1974; COD 7222638). The relaxed volume is 3.9% larger. In the measured cell, the relaxed fractional coordinates put every atom within 0.18 Å of its measured place."], "notes_on_the_results": {"notes": ["Relaxed Sn₂P₂S₆ (its formula unit is taken as SnPS₃): space group Pc, 20 atoms in the primitive cell, 23.74 Å³ per atom, 3.44 g/cm³", "Neighbours: Sn1 and Sn2 have 5 S at 2.69 to 3.11 Å [2 more S at 3.40 to 3.46 Å]. P1 and P2 have 3 S at 2.01 to 2.05 Å and 1 P at 2.23 Å. S1 and S6 have 1 P at 2.03 Å and 1 Sn at 2.69 to 2.71 Å (P–S–Sn 86 to 93°). S2 has 1 P at 2.04 Å and 2 Sn at 2.73 and 3.11 Å. S3, S4 and S5 have 1 P at 2.01 to 2.05 Å and 2 Sn at 2.82 to 3.08 Å. The shortest Sn–P distance is 3.26 Å.", "DFT ends in this structure both from the starting structure and from a learned potential's guess.", "Elemental S couldn't be calculated in AM05, so there is no formation energy.", "Magnetism: no moments survive from a start with parallel spins.", "Band gap (AM05): 1.93 eV, indirect, from a point near k = (0.15, 0.35, −0.18) to a point near k = (0.5, 0.25, 0). The least direct gap is 2.05 eV, at a point near k = (0.43, 0, −0.73). Here k is in the reciprocal axes of the conventional cell."]}, "run_times": {"this_calculation": ["VASP, AM05 single point, 2 runs (20 atoms, 12 k-points, spin-polarised, light settings): 42 to 43 s each on 32 vCPUs.", "The learned potential PET-OMat, finite-difference Hessian to precondition DFT's relaxation, 3 runs (20 atoms): 12 to 19 s each on 4 vCPUs (AMD EPYC), summing to 48 s.", "VASP, AM05 relaxation, 3 runs (20 atoms): from 2.1 min (12 k-points, 5 steps) to 4.1 min (54 k-points, 3 steps) on 32 vCPUs, summing to 9.2 min.", "VASP, AM05 single point with band energies (20 atoms, 24 k-points, bands at 176 k-points): 11 min on 32 vCPUs (Intel Xeon).", "Together these used 12 vCPU-hours."]}}